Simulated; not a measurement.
{"formula": "La2Pd4GeP3", "space_group": "P4mm", "property": "orbital make-up of the electronic states", "method": {"name": "r²SCAN, with Löwdin's projections of the states", "program": "our DFT code", "known_error": "In our tests on 61 crystals, our DFT code and VASP agreed within 0.05 eV on a centre and 1 point on a share nine times in ten, but another choice of orbitals often changes a share by 10 to 60% of itself, and typically moves a centre by 0.1 eV, or by 0.3 for an early metal's d and 0.7 for a metal's p."}, "notes": ["Our DFT code projects the states on free atoms' orbitals, made orthogonal by Löwdin's method, and our own script averages over energy, so counts and shares are approximate.", "A shell's centre is the mean energy of the middle 80% of its filled states, over all its element's atoms, and its marks are the means around their 10% and 90% points. Its count includes its share of the bonds, so a formally empty shell has one too.", "Energies are from the Fermi level, and states are counted down to −12 eV, or −17 for La 5d, Ge 4s, Ge 4p and P 3p. A shell may have gaps between its marks, so its centre is a mean and needn't be a level. Weight in a distant band can pull a mark far out, and the centre too.", "Densities of states are of both spins, and are converged to about 5%, except beside narrow peaks and in dips. Those at the Fermi level are averaged over about 0.1 eV, so beside a steep edge they take in its tail.", "The rest of the states lies in shells that aren't named, such as most elements' outer s, or in no orbital, as between the atoms. Most metals' empty p shells aren't projected on, so their neighbours' counts and shares take in part of that weight.", "The d shell of La is wide enough to take in part of the neighbours' states, so its weight in the filled states and at the Fermi level can be too high.", "The f shell of La is empty in the free atom, so its count is mixed in from other states, and its weight in the filled states and at the Fermi level depends much on the projection."], "structure": {"cell": {"a": 4.245, "c": 10.037}, "sites": [["La", "1a", 0, 0, 0], ["La", "1b", 0.5, 0.5, 0.4869], ["Pd", "2c", 0.5, 0, 0.2402], ["Pd", "2c", 0.5, 0, 0.7538], ["Ge", "1a", 0, 0, 0.6153], ["P", "1a", 0, 0, 0.3779], ["P", "1b", 0.5, 0.5, 0.1085], ["P", "1b", 0.5, 0.5, 0.8819]], "relaxed_in": "r²SCAN", "starting_structure": "a calculated one, made by putting other elements into a structure from the Materials Project or the Crystallography Open Database and relaxing it with the learned potential PET-OMat"}, "values": {"filled_shells": {"La 5d": {"electrons_per_atom": 2.1, "centre_eV": -3.06, "lower_mark_eV": null, "upper_mark_eV": -0.5}, "La 4f": {"electrons_per_atom": 0.2, "centre_eV": -2.22, "lower_mark_eV": -5.7, "upper_mark_eV": -0.2}, "Pd 4d": {"electrons_per_atom": 9.2, "centre_eV": -3.49, "lower_mark_eV": -5.4, "upper_mark_eV": -1.4}, "Ge 4s": {"electrons_per_atom": 1.3, "centre_eV": -9.05, "lower_mark_eV": -11.8, "upper_mark_eV": -3.2}, "Ge 4p": {"electrons_per_atom": 2.8, "centre_eV": -3.5, "lower_mark_eV": -6.5, "upper_mark_eV": -0.6}, "P 3p": {"electrons_per_atom": 3.6, "centre_eV": -4.34, "lower_mark_eV": -6.8, "upper_mark_eV": -1.0}}, "states_at_the_fermi_level_per_eV_per_atom": 0.35, "mean_states_per_eV_per_atom_in_ranges_from_the_fermi_level": {"−1.5 to 0 eV": 0.6, "−0.3 to 0 eV": 0.36, "0 to 0.3 eV": 0.32, "0 to 1.5 eV": 0.33}, "shares_at_the_fermi_level_percent": {"Pd 4d": 30, "P 3p": 22, "La 5d": 21, "Ge 4p": 11, "La 4f": 6, "Ge 4s": 1, "the rest": 9}, "states_at_the_fermi_level_per_eV_per_atom_of_its_element": {"La 5d": 0.38, "La 4f": 0.099, "Pd 4d": 0.26, "Ge 4s": 0.038, "Ge 4p": 0.39, "P 3p": 0.26}}, "ground_state": {"method": "r²SCAN", "program": "our DFT code", "energy_above_hull_meV_per_atom": 31, "magnetic_order": "none"}, "notes_on_the_results": {"notes": ["Part of La 5d lies far down, among the s bands, which pull its lower mark down to −8.8 eV, so that isn't given as a value.", "Within 1.5 eV of the Fermi level the density of states, per eV and atom and averaged over about 0.1 eV, is highest (0.85) at −0.75 eV. It stays above half of that from −1.58 to −0.38 eV, which reaches beyond those 1.5 eV. Within 1.5 eV of the Fermi level it is lowest (0.19) at +0.90 eV."]}, "run_times": {"this_property": ["Our DFT code, r²SCAN single point with density of states (10 atoms, 324 k-points, 1,792-point k-mesh for the density of states): 31 s on 16 vCPUs (AMD EPYC)."]}}